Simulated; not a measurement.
{"formula": "Cu2Hg2SF6", "space_group": "Fd-3m", "property": "magnetocrystalline anisotropy and orbital moments", "method": {"name": "r²SCAN with spin–orbit coupling, by second variation with a local stand-in for r²SCAN's exchange–correlation kernel in the spins' response", "program": "dft", "known_error": "On 20 ferromagnetic metals in our tests, given their measured structures and orders, it had the measured easy direction for 15 and the anisotropy constant within a factor of two for 10, but another order can reverse its sign."}, "notes": ["These values belong to the calculated collinear order, which may well not be the real one, and another order would have others.", "The finest k-mesh has 125 points, with 171 empty bands and a smearing of 0.1 eV.", "By its cubic symmetry the crystal has no anisotropy of second order.", "The remaining notes are on the crystal's structure and ground state.", "Without a U, r²SCAN can turn an insulating oxide or halide with moments into a metal.", "r²SCAN can give a metal moments that are too large, or that the real one lacks, and can choose the wrong order."], "caution": "The crystal's structure or ground state is in some doubt; see the notes after the results.", "values": {"anisotropy_constant_MJ_per_m3": null}, "structure": {"origin_choice": 2, "cell": {"a": 10.74}, "sites": [["Cu", "16c", 0, 0, 0], ["Hg", "16d", 0.5, 0.5, 0.5], ["S", "8b", 0.375, 0.375, 0.375], ["F", "48f", 0.3174, 0.125, 0.125]], "relaxed_in": "r²SCAN", "starting_structure": "a measured one from the Crystallography Open Database"}, "ground_state": {"method": "r²SCAN", "program": "dft", "energy_above_hull_meV_per_atom": 7, "magnetic_order": "ferromagnetic", "kind_of_order_is_decided_in_this_method": false}, "notes_on_the_results": {"notes": ["None of the figures below is given as a value, since it is an oxide or a halide that comes out as a metal, which is often false and then spoils the anisotropy.", "Spin–orbit coupling is added to the collinear state by second variation. In r²SCAN the spin moments within atomic spheres are Cu 0.78, F 0.08 μB. The net spin moment gives μ₀M = 0.15 T.", "Orbital moments within atomic spheres, in second variation, with the spins along a, and positive where parallel to the atom's spin: Cu 0.077 μB.", "The remaining notes are on the crystal's structure and ground state.", "The magnetic order is undecided, since the lowest states are too close to rank with confidence.", "The Cu ions lie on a symmetry axis and, by a rough count from the net moment, may have their d level partly filled, and no run started from a Jahn–Teller distortion that alternates from ion to ion. So r²SCAN could have missed a gap that needs such a distortion, or an order of the orbitals or charges."]}, "run_times": {"this_property": ["r²SCAN single point with force-theorem magnetic anisotropy (22 atoms, 5×5×5 k-mesh, spin-polarised): 46 s on 16 vCPUs (AMD EPYC)."]}}